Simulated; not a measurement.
{"formula": "RbGdNiO3", "space_group": "Cmcm", "property": "band gap", "method": {"name": "HSE06, without phonons or spin–orbit coupling", "program": "dft", "known_error": "In our tests on 44 magnetic insulators of 3d metals, HSE06 missed the measured gap, mostly an edge of absorption, by 0.7 eV on average, and was usually too wide."}, "notes": ["Whether the gap is direct is judged in the zone of the magnetic cell, which is twice as large as the crystal's primitive cell and folds its bands.", "Excitations within a partly filled d shell can absorb light far below this gap.", "HSE06 with spin–orbit coupling isn't set up here for magnets.", "The remaining notes are on the crystal's structure and ground state.", "r²SCAN+U can choose the wrong magnetic order, or give one to a crystal that really has none."], "caution": "The crystal's structure or ground state is in some doubt; see the notes after the results.", "values": {"band_gap_eV": 3.47, "gap_type": "indirect", "least_direct_gap_eV": 3.54, "band_gap_with_spin_orbit_eV": null, "sizes_of_the_largest_moments_within_atomic_spheres_μB": {"Gd": 6.87, "Ni": 1.59}}, "structure": {"cell": {"a": 3.53, "b": 12.688, "c": 9.312}, "sites": [["Rb", "4c", 0, 0.2807, 0.25], ["Gd", "4a", 0, 0, 0], ["Ni", "4c", 0, 0.5564, 0.25], ["O", "4c", 0, 0.9712, 0.25], ["O", "8f", 0, 0.3907, 0.5575]], "relaxed_in": "r²SCAN+U (U = 2.4 eV on Ni)", "starting_structure": "a calculated one from the Open Quantum Materials Database"}, "ground_state": {"method": "r²SCAN+U", "program": "dft", "energy_above_hull_meV_per_atom": 146, "band_gap_eV": 2.35, "magnetic_order": "antiferromagnetic"}, "notes_on_the_results": {"notes": ["The remaining notes are on the crystal's structure and ground state.", "In rougher runs, whose k-points may differ, another magnetic order lies only 1.1 meV per Gd or Ni atom above the one that is given, and has a gap in r²SCAN+U that is about 0.6 eV narrower."]}, "run_times": {"this_property": ["HSE06 single point with band energies (24 atoms, 20 k-points, bands at 8 k-points, spin-polarised): 53 s on 16 vCPUs (Intel Xeon)."]}}